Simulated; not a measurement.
{"formula": "TiNi3", "space_group": "P6_3/mmc", "property": "the elastic constants, and the bulk, shear and Young's moduli", "method": {"name": "small strains, starting from the crystal as relaxed in BEEF-vdW", "program": "VASP 6.6.1", "run_in": "BEEF-vdW", "as_run": ["VASP strained the relaxed crystal, in BEEF-vdW."], "in_general": "The cell is strained slightly along each independent direction, its atoms are relaxed, and the elastic constants are read from the stresses, in the ground state's own method and magnetic order. The moduli are Hill's means for a dense polycrystal at 0 K. They say how a perfect crystal gives at first, and nothing of when it yields or breaks. Our DFT code, VASP or ABINIT gives the forces and stresses, and our own scripts fit the constants to them. Outside our DFT code they also relax the atoms, and they correct VASP's stress for its cutoff."}, "notes": ["VASP strained the relaxed crystal, in BEEF-vdW."], "values": {"bulk_modulus_in_GPa": 184, "shear_modulus_in_GPa": 95, "Young's_modulus_in_GPa": 242}, "structure": {"cell": {"a": 5.129, "c": 8.381}, "sites": [["Ti", "2a", 0, 0, 0], ["Ti", "2c", "1/3", "2/3", 0.25], ["Ni", "6g", 0.5, 0, 0], ["Ni", "6h", 0.8288, 0.6576, 0.25]], "relaxed_in": "BEEF-vdW", "starting_structure": "a measured one from the Crystallography Open Database"}, "notes_on_the_results": {"notes": ["Elastic constants in GPa (atoms relaxed under strains of about 2%, x along a and y in the plane of a and b): C₁₁ = 321, C₁₂ = 125, C₁₃ = 103, C₃₃ = 348, C₄₄ = 80.4.", "A polycrystal, by Hill's mean: bulk modulus 184 GPa, shear modulus 94.6 GPa, Young's modulus 242 GPa, Poisson's ratio 0.28."]}, "run_times": {"this_calculation": ["The learned potential PET-OMat, finite-difference Hessian to precondition DFT's relaxation, 4 runs (16 atoms): 9 s each on 4 vCPUs (AMD EPYC), summing to 36 s.", "VASP, BEEF-vdW relaxation in a fixed cell for the elastic constants, 4 runs (16 atoms, 847 k-points): from 11 min (3 steps) to 1.9 h (4 steps) on 32 vCPUs, summing to 3.8 h.", "Together these used 123 vCPU-hours."]}}